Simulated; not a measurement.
{"formula": "MgIn3Ga2", "space_group": "C2/m", "property": "optical response and colour of a metal", "method": {"name": "r²SCAN", "program": "dft", "known_error": "In our tests on 21 metals, its reflectance near 633 nm missed the measured one by 4 percentage points in the median, but by 19 to 28 in copper, TiN and AuAl₂, and in an earlier test by 38 in VN."}, "notes": ["The spectrum is that of independent particles, without local fields or spin–orbit coupling. The free electrons' damping isn't calculated, but taken as 0.1 eV. The transitions between bands are smeared by 0.1 eV, and their lifetimes, which would smooth peaks and dips, are left out.", "A reflectance is a flat surface's at normal incidence, and the colour is that of its mirror reflection in daylight. They and ε are means over polarisations. The film is free-standing and has that mean ε, and the sunlight is AM1.5G. The sphere is far smaller than the wavelength, and a value for a range is a mean over photon energy.", "The lowest plasmon is taken as the first energy at which ε₁ rises through zero with an ε₂ under 2, or under 5 if that zero is sharp. The strongest peak of energy loss can lie far higher. Over 8 eV ε₁ often grazes zero, so the plasmon can be many eV wide, and another zero could have counted. Its energy hasn't been tested against measurement."], "structure": {"cell": {"a": 14.963, "b": 4.127, "c": 10.621, "beta": 123.06}, "sites": [["Mg", "4i", 0.0771, 0, 0.4444], ["In", "4i", 0.1479, 0, 1.0058], ["In", "4i", 0.2322, 0, 0.3601], ["In", "4i", 0.4576, 0, 0.824], ["Ga", "4i", 0.2, 0, 0.7841], ["Ga", "4i", 0.4248, 0, 0.3487]], "relaxed_in": "r²SCAN", "starting_structure": "a calculated one from the Alexandria database"}, "values": {"unscreened_plasma_energy_of_free_electrons_eV": 6.09, "least_unscreened_plasma_energy_over_polarisations_eV": 5.52, "polarisation_of_plasmon_and_onset": "in the direction in which the crystal conducts best", "lowest_plasmon_eV": 11.94, "interband_onset_eV": null, "reflectance_percent": {"450 nm": 84, "550 nm": 83, "633 nm": 82, "650 nm": 82}, "permittivity_at_633_nm": {"ε1": -35, "ε2": 28}, "interband_ε2": {"0.5 eV": 187, "0.75 eV": 128, "1 eV": 85, "1.25 eV": 64, "1.5 eV": 48, "2 eV": 27, "3 eV": 8.0, "5 eV": 1.6}, "plasmonic_quality_−ε1/ε2_at_633_nm": 1.2, "colour_CIELAB": {"L*": 93, "a*": 0, "b*": -1, "C*": 1}, "sunlight_absorbed_by_an_opaque_piece_percent": 16, "daylight_through_a_10_nm_film_percent": 11, "width_of_hyperbolic_range_eV": 0.0, "absorption_of_a_small_sphere_in_water_um2_per_um3": {"400 to 700 nm": 5.2, "700 to 1350 nm": 1.5}, "mean_interband_ε2_from_800_to_2500_nm": 95}, "ground_state": {"method": "r²SCAN", "program": "dft", "energy_above_hull_meV_per_atom": 78, "magnetic_order": "none"}, "notes_on_the_results": {"notes": ["The free electrons' plasma energy is 6.09 eV (6.5 along b, 6.3 at 6° from a and 5.5 nearly perpendicular to the ab plane). The plasmon is given for light polarised in the direction in which the crystal conducts best. With the transitions between bands, the lowest plasmon lies at 11.94 eV, where that polarisation's ε₁ rises through zero and ε₂, with the free electrons' part, is 0.12.", "For light polarised in the direction in which the crystal conducts best, the ε₂ of the transitions between bands is already over 1 at 0.3 eV, the lowest energy that is looked at, so no onset is given. A clear window, in which it stays under 1 just above the plasmon, is looked for only where the plasmon lies under 5 eV.", "At 633 nm, depending on the polarisation, the reflectance runs from 78 to 85%, a contrast of 7 points.", "The absorption of a small sphere of it in water has no strong, clear peak between 0.5 and 5 eV, but rises to 81 μm² per μm³ by 5 eV. The sphere's plasmon needs ε₁ near −3.5 and a small ε₂."]}, "run_times": {"this_property": ["r²SCAN single point with independent-particle optics (12 atoms, 240 k-points, 156 bands, k·p interpolation between the k-points): 66 s on 16 vCPUs (AMD EPYC)."]}}